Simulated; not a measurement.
{"formula": "ScAuSn", "space_group": "F-43m", "property": "point defect", "of": {"defect": "Tm on Sc's site"}, "method": {"name": "r²SCAN supercell at one k-point, searched from several starting structures in PBEsol, corrected for its size, and set against HSE06's band edges, with the 4f electrons of Tm held in the core, as many as Tm³⁺ has", "program": "VASP 6.6.1, with our DFT code for the band edges and the permittivity, and pydefect 0.10.1 for the correction", "known_error": "This sort of defect wasn't checked systematically, but donors' levels deeper than 0.1 eV were 0.4 eV from measured ones on average, and anion vacancies' 0.6 eV; any level at which the 4f shell of Tm gains or loses an electron is missing, and so is any charge that needs one; formation energies were 0.5 eV off for Schottky and Frenkel pairs, nearly all in halides, and a like calculation of neutral oxygen vacancies was 0.8 eV off."}, "notes": ["The 4f electrons of Tm are held in the core, so any band edge, level or trapping that they would bring is left out.", "An electron that might trap itself beside it wasn't sought. Only the nearest neighbours are listed, so longer bonds may be left out.", "The remaining notes are on the crystal's structure and ground state.", "In an intermetallic compound, boride, carbide or silicide of a transition metal, the gap in r²SCAN can be too wide as well as too narrow.", "With spin–orbit coupling a gap in r²SCAN is usually too narrow, so it needn't be nearer the real one than the gap without."], "values": {"host_band_gap_eV": 0.31, "stable_charges": [0], "transition_levels": [], "formation_energy_with_fermi_level_at_valence_band_top_eV": {"0": 0.12}, "formation_energy_with_fermi_level_in_mid_gap_eV": 0.12, "growth_for_these_energies": {"favours_the_defect": "most", "chemical_potentials_from_elements_at_0_K_eV": {"Tm": -1.01, "Sc": -0.7}, "in_equilibrium_with": ["solid TmAuSn from the Materials Project"]}}, "structure": {"cell": {"a": 6.464}, "sites": [["Sc", "4a", 0, 0, 0], ["Au", "4c", 0.25, 0.25, 0.25], ["Sn", "4b", 0.5, 0.5, 0.5]], "relaxed_in": "r²SCAN", "starting_structure": "a measured one from the Crystallography Open Database"}, "ground_state": {"method": "r²SCAN", "program": "our DFT code", "energy_above_hull_meV_per_atom": 0, "magnetic_order": "none"}, "notes_on_the_results": {"notes": ["Charges from +2 to −2 were calculated, in a supercell of 48 atoms whose images lie 11.2 Å apart. There, at one mean-value k-point, away from Γ, VASP relaxed 15 defect structures with PBEsol, and then, with r²SCAN, the best at each charge that the defect held. A relaxation stops, often at its first step in the second functional, once it is predicted to gain under 4 meV more in the first or 8 meV in the second, and that gain is counted. One that runs out of steps may have up to 50 meV left. The size correction (after Kumagai and Oba) uses a static permittivity of 19.9.", "Aligned by the mean electrostatic potential, HSE06's valence-band top lies 0.01 eV below r²SCAN's, and its conduction-band bottom 0.07 eV above r²SCAN's, whose gap is 0.23 eV with the supercell's settings. These values leave out spin–orbit coupling, which narrows the ground state's gap by 0.14 eV. Unless it is said below, a deep level stays put while those edges move, so its depth changes by that edge's shift.", "The defect is neutral at every Fermi level, with no level in the gap.", "At a charge of 0, it has 4 Au at 2.84 Å and 6 Sn at 3.25 Å, where Sc had 4 Au at 2.80 Å and 6 Sn at 3.23 Å."]}, "run_times": {"this_property": ["Our DFT code, r²SCAN single point (3 atoms, 5×5×5 k-mesh): 7 s on 4 vCPUs (AMD EPYC).", "Our DFT code, HSE06 single point with band energies (3 atoms, 6×6×6 k-mesh, bands at 1 k-point): 11 s on 16 vCPUs (AMD EPYC).", "Our DFT code, r²SCAN single point with band energies (3 atoms, 7×7×7 k-mesh, bands at 4 k-points): 8 s on 4 vCPUs (AMD EPYC).", "Our DFT code, r²SCAN DFPT Γ-point phonons, permittivity and Born charges with their ground state (3 atoms, 7×7×7 k-mesh, further k-points of its own for the field's response): 19 s on 4 vCPUs (AMD EPYC).", "pydefect, finite-size charge corrections, 12 runs: 2 to 3 s each on 4 vCPUs, summing to 25 s.", "Its runs, timed or not, include those on the perfect crystal, and any on an element, but not those behind its hull of competing phases."]}}